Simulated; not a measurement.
{"formula": "InSe3", "space_group": "P1", "property": "Bader charges", "method": {"name": "r²SCAN+rVV10, with Bader's analysis of the density", "program": "our DFT code", "known_error": "In our tests on over 100 crystals, our DFT code's and VASP's mean charges of an element differed by 0.01 e in the median, and by about 0.3 e at most, in perchlorates, where our DFT code's match a calculation with all the electrons."}, "notes": ["Sites are numbered by element in the order of the structure's list, and are given only where an element's atoms differ by 0.05 e or more.", "A Bader charge is not an oxidation state: in a salt it's usually smaller, and in an alloy it also counts how the atoms share the space.", "Our own script averages the atoms' charges, and gives any maximum of the density on a bond between two like atoms of a non-metal or metalloid to those atoms."], "caution": "The crystal's structure or ground state is in some doubt; see the notes after the results.", "structure": {"cell": {"a": 4.102, "b": 7.622, "c": 8.078, "alpha": 67.22, "beta": 84, "gamma": 81}, "sites": [["In", "1a", 0, 0, 0], ["In", "1a", 0.4339, 0.4613, 0.7293], ["Se", "1a", 0.2597, 0.8247, 0.5396], ["Se", "1a", 0.4144, 0.5359, 0.2465], ["Se", "1a", 0.4706, 0.2672, 0.5252], ["Se", "1a", 0.5559, 0.9015, 0.8641], ["Se", "1a", 0.9059, 0.3609, 0.9621], ["Se", "1a", 0.9793, 0.7258, 0.347]], "relaxed_in": "r²SCAN+rVV10", "starting_structure": "a calculated one from the Alexandria database"}, "values": {"mean_charges_e": {"In": 1.1, "Se": -0.37}, "charges_of_unlike_sites_e": {"Se1": -0.33, "Se2": -0.06, "Se3": -0.31, "Se4": -0.7, "Se5": -0.73, "Se6": -0.07}, "mean_basin_volumes_Å3": {"In": 20.9, "Se": 31.0}}, "ground_state": {"method": "r²SCAN+rVV10", "program": "our DFT code", "energy_above_hull_meV_per_atom": 85, "magnetic_order": "none"}, "notes_on_the_results": {"notes": ["The remaining notes are on the crystal's structure and ground state.", "Another structure of this formula, one from Alexandria in space group P1 too but with its atoms arranged differently, lies 22 meV per atom below the crystal.", "At its size, the gap in r²SCAN+rVV10 is typically 20 to 40% too narrow, by our tests, and can be under half the real one."]}, "run_times": {"this_property": ["Our DFT code, r²SCAN+rVV10 single point with Bader charges (8 atoms, 180 k-points): 20 s on 16 vCPUs (AMD EPYC)."]}}